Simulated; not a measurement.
{"material": "amorphous B₆₂La₂₄Si₇Ti₇ oxide", "nominal_atomic_percent": {"B": 24.12, "La": 9.34, "O": 61.09, "Si": 2.72, "Ti": 2.72}, "how_its_cells_were_made": "The learned potential PET-MAD-S 1.6 cooled 6 melts of about 102 atoms (starting temperature 3100 to 3700 K) at 84 to 100 K/ps, with its pressure corrected to DFT's, to 45% of their starting temperature, and then to 300 K in a few ps. VASP, in r²SCAN+rVV10 without spin, then relaxed each glass's atoms and volume at 0 K. Springs kept the hot anions from pairing. So fast a quench leaves more disorder than a real glass has, and the composition may really crystallise or unmix.", "cell": "Number 3 of 6. One cell's values scatter about the glass's.", "atoms_in_the_cell": {"B": 24, "La": 10, "O": 61, "Si": 3, "Ti": 2}, "structure": {"method": "A learned potential's quench, last relaxed in r²SCAN+rVV10 by our DFT code.", "cubic_cell_side_angstrom": 10.806, "positions_angstrom": {"B": [[1.77, 4.46, 0.45], [0.02, 5.2, 9.73], [6.69, 5.57, 5.15], [6.38, 1.26, 3.41], [8.82, 7.54, 1.24], [5.11, 9.55, 2.44], [8.58, 5.09, 3.77], [0.15, 7.08, 6.14], [8.24, 1.56, 1.84], [6.76, 4.9, 8.88], [3.02, 6.85, 9.46], [9.5, 8.35, 3.45], [0.23, 5.31, 4.31], [9.28, 8.8, 10.19], [4.77, 5.31, 10.43], [3.25, 10.36, 3.68], [4.56, 2.04, 1.86], [6.86, 7.49, 8.21], [4.79, 4.57, 6.55], [9.25, 10.79, 6.93], [3.32, 1.5, 5.42], [10.1, 2.28, 6.48], [3.51, 5.6, 2.01], [9.33, 8.36, 7.75]], "La": [[6.13, 6.86, 2.21], [9.35, 4.87, 7.32], [6.83, 9.33, 5.4], [6.47, 0.11, 10.55], [8.79, 4.21, 0.8], [0.52, 9.93, 4.91], [2.42, 3.77, 7.97], [3.38, 7.04, 4.74], [6.62, 2.22, 6.74], [1.61, 8.6, 1.39]], "O": [[0.82, 1.93, 0.84], [7.47, 0.75, 2.66], [3.42, 7.0, 2.29], [0.36, 0.12, 2.81], [5.56, 0.98, 8.53], [9.46, 5.15, 9.65], [2.44, 10.65, 0.5], [3.2, 2.8, 5.07], [4.6, 5.38, 0.97], [3.11, 7.49, 8.24], [8.88, 2.81, 6.17], [2.85, 0.48, 4.62], [6.04, 4.88, 10.06], [10.72, 5.83, 5.54], [4.77, 3.62, 7.5], [6.12, 6.67, 4.67], [8.1, 5.38, 5.04], [7.41, 3.82, 8.44], [5.7, 8.07, 8.68], [5.52, 8.79, 3.5], [9.82, 8.27, 0.62], [2.29, 7.24, 10.48], [6.04, 4.58, 5.83], [3.25, 2.38, 2.13], [0.31, 3.06, 6.92], [1.53, 5.17, 4.08], [2.92, 1.53, 9.08], [4.69, 1.58, 0.58], [5.55, 2.19, 2.81], [8.41, 9.81, 10.27], [3.74, 5.37, 6.33], [6.22, 0.84, 4.68], [3.81, 9.93, 8.48], [2.55, 9.2, 3.68], [3.89, 5.71, 9.47], [7.7, 4.91, 2.77], [2.28, 4.9, 1.64], [9.83, 9.59, 7.19], [7.05, 6.11, 8.22], [2.39, 3.64, 10.4], [7.94, 0.22, 6.92], [9.95, 4.99, 3.49], [0.95, 2.7, 3.34], [7.99, 6.68, 0.64], [0.01, 8.15, 3.25], [4.23, 10.59, 2.76], [5.57, 9.26, 1.21], [9.87, 7.28, 6.96], [1.21, 7.83, 5.86], [9.71, 8.16, 9.1], [3.98, 4.92, 3.23], [9.43, 2.1, 2.3], [3.79, 1.14, 6.65], [10.25, 0.88, 6.46], [8.55, 7.77, 2.59], [0.78, 5.31, 8.63], [7.79, 8.27, 7.59], [0.46, 4.92, 0.22], [9.03, 9.07, 4.5], [7.81, 1.98, 0.63], [4.65, 8.6, 6.31]], "Si": [[0.25, 1.64, 2.33], [4.3, 8.51, 7.87], [4.01, 0.7, 8.22]], "Ti": [[2.56, 3.64, 3.47], [2.61, 1.54, 0.25]]}}, "density": {"method": "The volume that VASP's r²SCAN+rVV10 gave after the learned potential's quench.", "known_error": "It was 4% from the measured density (root mean square) in 45 oxide glasses and dense films.", "g_per_cm3": 3.69}, "thermal_conductivity": {"method": "Calculated by the harmonic theory of Allen and Feldman, in r²SCAN+rVV10 without spin, by our plane-wave PAW DFT code. That relaxed the cell's atoms again at its volume, to 0.003 eV/Å, and found its force constants by perturbation theory, at 500 eV and Γ. They were interpolated to 4×4×4 wavevectors, with the long-ranged forces of the Born charges. A mode's diffusivity sums its couplings to the others by the heat flux, and we gave that sum's delta function a Gaussian's standard deviation of 1.5 meV, which is four spacings of the lower half of the modes. The modes have Bose–Einstein statistics, and the structure is frozen at every temperature. Anharmonicity, the long free paths of sound waves, any electrons' heat and a film's interfaces are left out.", "known_error": "It usually reads low, and it failed its check on films. For about 55 bulk oxide glasses at room temperature, it gave a median 0.8 of the measured value, and 0.65 to 1.1 for eight in ten. About a quarter of those were measured as diffusivities, which we multiplied by our own heat capacities. For 19 oxide and nitride films the median was 0.8 too, but that range was 0.5 to 1.6, and it predicted the changes between one laboratory's films no better than assuming none. In–Zn and In–Ga–Zn oxides read 0.45 to 0.75, and no oxide of Hf or Zr could be checked. Other temperatures are nearly unchecked, and the cold values can be much lower still, as Si₃N₄'s was at 100 K.", "cautions": ["Some of these results are doubtful; see the notes after them."], "at_300_k_w_per_m_k": 0.577, "along_x_y_and_z_at_300_k_w_per_m_k": [0.604, 0.537, 0.589], "by_temperature_w_per_m_k": {"100 K": 0.34, "150 K": 0.437, "200 K": 0.499, "250 K": 0.544, "300 K": 0.577, "400 K": 0.625, "500 K": 0.659, "600 K": 0.683}, "notes_on_the_results": {"cautions": ["In this cell, some interpolated modes away from Γ are imaginary, and are left out."]}}, "dielectric_response": {"method": "Perturbation theory in r²SCAN+rVV10 by our DFT code, on a shifted 2×2×2 mesh, with the ions' part from the harmonic modes at Γ. One soft mode can dominate that part in a cell.", "known_error": "These weren't themselves checked against measurements. In 356 oxide cells both constants were a median 2% above those of a method in VASP, whose static constant erred by about 25% against measured oxides. That one was 1.6 to 1.8 times too high for five of nine films with much La or Zr, and only 0.4 to 0.6 of the four highest measured constants, those of Nb₂O₅, SrTa₂O₆, LaLuO₃ and a bismuth borate.", "electronic_dielectric_constant": 3.0, "static_dielectric_constant": 16.0, "mean_born_charges_e": {"B": 2.29, "La": 4.06, "O": -1.88, "Si": 3.42, "Ti": 4.41}}, "run_times": ["r²SCAN+rVV10 relaxation, perturbation theory with a field and Allen–Feldman sums in our DFT code (100 atoms): 522 s on 16 vCPUs (AMD EPYC)."]}